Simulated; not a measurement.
{"step": "RuO* → Ru* + O*", "face": "CsCl-type RuSi(110)", "about": "Part of a network of reactions for the thermal atomic layer deposition of RuSi on itself. The slab was cut from the crystal at rev-vdW-DF2's lattice (a = 2.931 Å), and is 6.3 Å thick, with its lowest 50% of atoms held and Ru and Si outermost. In rev-vdW-DF2 it had the lowest surface energy of 8 endings of 5 low-index faces that aren't polar, each in its smallest cell, at chemical potentials midway between those of the film's equilibria with its two neighbouring solids. In rev-vdW-DF2's tests of this slab with Cl, CO and an adatom, a finer k-mesh than the energies' moved an energy of adsorption by up to 0.03 eV (1.5%), a wider cell (where the site was the same) by 0.02 eV (1.1%), and more held layers by 0.04 eV (2.2%), where the percentages are of those energies' mean size. The film is taken to be this form of the crystal, though it may grow in another, or be amorphous.", "method": "Plane-wave PAW DFT in our DFT code. rev-vdW-DF2 made the structures and vibrations, from starts that learned potentials proposed, and r²SCAN+rVV10, optB88-vdW and RPBE are single points on those structures. optB88-vdW is close kin to rev-vdW-DF2, so their agreement shows little, and RPBE has no dispersion, so it binds large fragments too weakly. A star marks what is adsorbed. Each fragment is alone in its cell on a clean face, where a film that grows is crowded and rough. Energies are electronic, with no zero-point energy unless they say so. The slab is Ru32Si32, with its lowest 32 atoms held, in a cell of 0.97 nm² by 22.5 Å, with a dipole correction. Its k-mesh is 2×2 shifted for structures and 3×3 for energies, which are extrapolated from a Gaussian smearing of 0.2 eV. Each energy had a search for lower electronic states. rev-vdW-DF2's also tested for a magnet, and the other methods have spin only where it found one. Wavenumbers are with the slab held still, so by the reduced mass the stretch of a bond to one of its atoms is too low, by up to about half where that atom is much the lighter. Reactants and products are each at their lowest found, and apart, from runs that aren't among those timed here. Atoms count as bonded within 1.22 times the sum of their covalent radii plus 0.1 Å, and hollows of different stacking aren't told apart.", "search": "The learned potential PET-MAD began 18 scans and 40 guesses with the bonds half made, and refined the lowest, which it also tried at 24 other places. Another learned potential climbed from 32 copies of the lowest tops. DFT tried 4 of the lowest paths, and a lower one may exist. Moves between sites and conformers are taken to be faster than the step. One calculator jumped between all these structures, which is the likely cause of any warning on its trajectory's energy.", "known_errors": ["Against 15 barriers of small molecules on Ru, Rh, Ir and NiAl, derived from measurements (three are those of functionals that match molecular beams, one of them RPBE), the mean absolute error was 0.41 eV (46% of the mean size) in rev-vdW-DF2, 0.50 (55%) in r²SCAN+rVV10, 0.35 (39%) in optB88-vdW and 0.16 (18%) in RPBE. On average rev-vdW-DF2 put the 7 from the gas 0.56 eV (77%) too low, the 5 splittings on the surface 0.29 eV (31%) too low and the 3 recombinations 0.28 eV (22%) too high. In rev-vdW-DF2, 29 differences between them of over 0.2 eV (0.87 on average) were 58% off, and 86% had the right sign. So rev-vdW-DF2 missed our pass mark (0.2 eV and 25%, with differences under 50% off and 85% right in sign). RPBE met it. Trends between faces are barely tested. No measured case had a halogen, a precursor or a large ligand, or was on Mo or a silicide.", "In all 26 whole reactions that were checked against tabulated enthalpies (of metal halides, carbonyls and RuO₄), all four methods put the way from the gaseous precursor to the film too far uphill, by a mean 1.6 to 1.9 eV a molecule (47% to 57% of the mean size). Their spread doesn't show this error, and how it's shared among the steps is unknown.", "A random 162 steps were searched again on PET-MAD alone, about three times as hard and from another seed. In rev-vdW-DF2 its top was over 0.1 eV lower (about 14% of a typical barrier) in 24, and that much higher in 11. Only 10 of the lower ones were converged saddles that lead to the products, and those were at most 0.5 eV lower.", "As a test of the program alone, VASP made r²SCAN+rVV10 single points on the same structures for 1099 steps of smaller fragments without spin. Its barriers differed from our DFT code's by a mean 0.004 eV (0.6% of their mean size), and by at most 0.03."], "outcome": "The top is a saddle that was converged on DFT's forces, with a negative curvature along its mode. DFT relaxations from its two sides gave the structures before and after it. Those could stop at 0.05 eV/Å, so either may be a shelf and no true minimum.", "top_above_the_reactants_eV": {"rev-vdW-DF2": 0.68, "r²SCAN+rVV10": 0.45, "optB88-vdW": 0.6, "RPBE": 0.95, "range": "0.50 eV, 75% of their mean size (0.23 eV without RPBE)"}, "reaction_energy_eV": {"rev-vdW-DF2": -0.24, "r²SCAN+rVV10": -0.58, "optB88-vdW": -0.29, "RPBE": 0.1, "range": "0.68 eV, 225% of their mean size (0.34 eV without RPBE)", "signs": "differ, but only by RPBE's"}, "rates": {"about": "By transition-state theory, at kT/h over the highest in free energy of the top and the two sides, with no tunnelling, diffusion or count of equivalent paths. Where two fragments meet, a constant is per site, and is to be multiplied by both coverages. The adsorbate's atoms vibrate harmonically on a rigid slab, with imaginary modes and those under 50 cm⁻¹ raised to that, which understates the entropy of what is loosely bound.", "°C": [200, 300, 400], "forward": {"rev-vdW-DF2_zero_point_change_to_the_top_eV": -0.02, "rev-vdW-DF2_prefactor_over_the_top_at_300_°C_per_s": "2.0e+12", "log10_rate_constant_per_s": {"rev-vdW-DF2": [5.2, 6.5, 7.4], "r²SCAN+rVV10": [7.7, 8.5, 9.1], "optB88-vdW": [6.2, 7.3, 8.0], "RPBE": [2.4, 4.2, 5.4], "range": [5.3, 4.3, 3.7], "range_without_RPBE": [2.5, 2.0, 1.7]}}, "backward": {"rev-vdW-DF2_zero_point_change_to_the_top_eV": -0.03, "rev-vdW-DF2_prefactor_over_the_top_at_300_°C_per_s": "6.2e+12", "log10_rate_constant_per_s": {"rev-vdW-DF2": [3.2, 4.9, 6.1], "r²SCAN+rVV10": [2.0, 3.9, 5.2], "optB88-vdW": [3.6, 5.3, 6.4], "RPBE": [4.0, 5.5, 6.7], "range": [2.0, 1.6, 1.5], "range_without_RPBE": [1.6, 1.4, 1.2]}}}, "in_rev-vdW-DF2": {"apart": {"RuO*": "Ru to 2 Ru and 2 Si", "Ru*": "Ru to 2 Ru and 2 Si", "O*": "O to 2 Ru and 1 Si"}, "along_the_path": {"before": {"eV_against_the_top_on_the_structures_mesh": -0.52, "parting_Ru1–O2_Å": 1.96, "bonded": "Ru to 2 Ru and 2 Si; O to 1 Si"}, "top": {"eV_against_the_top_on_the_structures_mesh": 0.0, "parting_Ru1–O2_Å": 2.5, "bonded": "Ru to 2 Ru and 2 Si; O to 1 Ru and 1 Si"}, "after": {"eV_against_the_top_on_the_structures_mesh": -0.69, "parting_Ru1–O2_Å": 3.34, "bonded": "Ru to 2 Ru and 2 Si; O to 1 Ru and 2 Si"}}, "at_the_top": {"bonds_to_the_slab_Å": {"Ru1–Si(s)": [2.24, 2.31], "Ru1–Ru(s)": [2.42, 2.9], "O2–Si(s)": [1.68], "O2–Ru(s)": [2.22]}, "bader_charge_e": -1.76, "bader_charges_e": {"Ru1": -0.47, "O2": -1.29}, "work_function_eV": {"clean": 5.14, "with_it": 5.02}, "d_band_centre_of_the_bonded_atoms_when_clean_eV": -1.33, "moment_of_the_cell_μB": 1.0, "largest_move_of_a_slab_atom_Å": 0.53, "wavenumbers_cm-1": "88i 110 169 179 240 615", "structure_Å": "Ru1 0.00 0.00 1.47; O2 -1.22 -2.18 1.41; Si(s) 0.70 1.74 0.25; Si(s) -1.50 -1.13 0.13; Ru(s) -2.02 1.34 -0.11; Ru(s) 1.42 -1.11 -0.14; Ru(s) -0.28 -3.47 -0.13"}}, "run_times": ["a search for a fragment's poses with the learned potential PET-MAD (66 atoms): 142 s on 16 vCPUs (Intel Xeon).", "a search for a step's saddles with the learned potential PET-MAD (66 atoms): 341 s on 16 vCPUs (AMD EPYC).", "rev-vdW-DF2 search for a saddle and its ends in our DFT code, with the learned potential PET-MAD choosing the steps, 2 runs (66 atoms): 754 to 1,273 s each on 16 vCPUs (AMD EPYC).", "rev-vdW-DF2 relaxation of a slab in our DFT code (64 atoms): 22 s on 16 vCPUs (AMD EPYC).", "rev-vdW-DF2 single point on a slab in our DFT code, with a search for lower electronic states, 3 runs (64 to 66 atoms): 13 to 309 s each on 16 vCPUs (AMD EPYC).", "r²SCAN+rVV10 single point on a slab in our DFT code, with a search for lower electronic states, 2 runs (64 to 66 atoms): 57 to 298 s each on 16 vCPUs (AMD EPYC).", "optB88-vdW single point on a slab in our DFT code, with a search for lower electronic states, 2 runs (64 to 66 atoms): 25 to 240 s each on 16 vCPUs (AMD EPYC).", "RPBE single point on a slab in our DFT code, with a search for lower electronic states, 2 runs (64 to 66 atoms): 15 to 135 s each on 16 vCPUs (AMD EPYC).", "searches for saddles and their ends with a learned potential, and not DFT (66 atoms): 23 s on one shared H100.", "rev-vdW-DF2 force constants of an adsorbate by finite differences in our DFT code (66 atoms): 271 s on 16 vCPUs (AMD EPYC)."]}